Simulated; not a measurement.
{"title": "HBr splitting its H–Br bond, from starts over GaBr₂ and Sb, on bare GaSb(110) (after 2 HBr)", "sort": "a cation's further halogenation", "process": "chemical etching, by neutral molecules or atoms in a vacuum, with no ions, light or solvent", "equation": "*GaBr₂ + HBr(g) → *GaBr₂–Br + H (on 1 Sb), where Br65 is shared with Ga51", "notation": "A star marks an atom that is bound to the rest of the solid, a dot a dangling bond, and (g) one molecule or atom in the gas. A cation is written with every halogen that touches it, shared ones included, and without its other anions, so that isn't its valence.", "surface": "bare GaSb(110). The surface had already been through *Ga + *Sb + HBr(g) → *Ga–Br + *Sb–H. Then came *GaBr + *Sb + HBr(g) → *GaBr–Br + *Sb–H. Each earlier step gave the lowest such product that a search found, whatever its barrier.", "molecules": ["HBr, hydrogen bromide"], "series": [{"series": "A molecule parts over two of the surface's atoms (the etchant: HBr; the proton's relay: none; the surface: bare GaSb(110); the atoms to which its halves are drawn: Ga and Sb; the earlier steps' gas: HBr)", "what_changes": "the number of earlier steps on that atom", "here": "2"}, {"series": "A molecule parts over two of the surface's atoms (the etchant: HX; the proton's relay: none; the surface: bare GaSb(110); the earlier steps: 2 × HX on one Ga; the atoms to which its halves are drawn: Ga and Sb)", "what_changes": "the halogen X", "here": "Br"}], "method": {"slab": "The slab was cut from the bulk crystal, with 5 atomic layers and a bare, relaxed back. The lowest 2 are held. For this record DFT relaxed all but the 24 held atoms of the slab's 64 (Ga₃₀Sb₃₀H₂Br₂), in a periodic cell of 12.95 by 12.21 Å at 90° (1.58 nm²) that is 27.5 Å high. The cell's sides and the held atoms' places were set beforehand, with our DFT code, another plane-wave PAW code.", "dft": "Plane-wave PAW DFT in VASP 6.6.1, with a cutoff of 500 eV, a 2×2 mesh of k-points shifted from Γ by 0.5 and 0.5 of a step, Gaussian smearing of 0.01 eV and a dipole correction. Each gas is one molecule in a box, at the same cutoff. The PAW datasets are VASP's Br_GW, Ga_d, H_GW and Sb_GW, whose projectors are applied in real space on slabs. Structures were converged on r²SCAN+rVV10's own forces, to 0.045 eV/Å unless a doubt says otherwise, by our optimiser, in which a learned potential only chooses the next point. Each energy is then a single point from a fresh start, with its total moment held at a whole number. Where a closed shell on a slab had orbitals that polarise easily, or a narrow gap, a start with opposed moments was tried too, and a triplet if that won, if the gap was narrow or, in r²SCAN+rVV10, if one atom had filled and empty levels close together. A molecule with a small gap was tried at other total moments. Other methods began from r²SCAN+rVV10's moments, and on a slab kept an open shell's total. The lowest state is given, and that search can miss a lower one. The values in HSE06-D3(BJ), rev-vdW-DF2 and RPBE are such single points on r²SCAN+rVV10's structures, and not those methods' own minima or saddles. RPBE has no dispersion term, so can put a state that dispersion binds, as it does a large adsorbed molecule, far too high. Short launches in RPBE start each run, seed its spins, and print the charges of r²SCAN+rVV10's orbitals, which they then hold still. Their energies and forces, of which VASP can warn, aren't used. HSE06's exact exchange is on VASP's coarser grid (PRECFOCK = Fast), which by an estimate puts about 1% of such cases off by 0.02 to 0.05 eV, or over 10% of a small value.", "search": "Paths were searched with the potential PET-MAD (PET-MAD-S 1.6, learned from r²SCAN without spin), with D3(BJ) added. From 3 choices of reacting atoms it relaxed 112 poses with the bonds half made, tried to climb from 16 of them to saddles, and drove the bonds from 26 other starts, and found 7 paths, repeats included. 4 of the lowest paths were then tried in DFT. The record gives one that runs downhill from the gas if there is one, and otherwise the lowest, preferring those without side reactions. Each saddle has a negative curvature in DFT, and was followed down on both sides. A lower path, or another reaction altogether, may exist. Any barrier between the gas and the path's start wasn't searched for in DFT. Beside those counts, a second search from 40 new starts, with another learned potential, offered DFT two further paths. The path that is given came from it.", "zero_point_terms": "They are harmonic, from the vibrations of 13 atoms at and around the reacting bonds, with all the others held. DFT's are from central differences of 0.03 Å, which soften the turning of an X–H, so that a free H₂'s or HF's reads up to about 200i cm⁻¹. "}, "known_errors": ["This sort of step hasn't been checked against measurements. Where 17 saddles from the same search were set against experiments, mostly for small molecules on silicon and metals, r²SCAN+rVV10's energy from the gas was off by 0.38 eV on average (70% of their mean size), and too low in 16. These checks, and any counts of repeated searches, are from calculations in our DFT code, another code. The quickest 26 of 28 steps that were searched afresh in both codes had the same sort of outcome, though in one a search found only a part of the path. Their r²SCAN+rVV10 barriers and other energies differed by a mean 0.018 eV (under 2%), and by at most 0.05 eV but for two reaction energies (0.13 and 0.28 eV), whose searches probably found different products. The other 2 weren't compared.", "In a random 44 steps with a whole barrier, a harder search from another seed moved that by a mean 0.04 eV (3%), and lowered no highest saddle by over 0.05 eV, but in two it found only a barrier 0.3 or 0.5 eV (5 or 48%) higher. Of eight with a partial or stray path, it lowered one by 1.05 eV (75% of those barriers' mean). Of 11 with no barrier, it gave a saddle in one. ", "Energies are electronic ones, extrapolated to no smearing, with no zero-point, thermal or entropy terms and no spin–orbit coupling. They hold for this slab and coverage, and the slab's size wasn't varied for this case.", "A surface that earlier steps prepared may not be in its lowest form. "], "doubts": ["Some of these results are doubtful; see the notes after them."], "reacting_bonds": {"mechanism_searched": "The molecule's Br goes to Ga. Its H is drawn towards Sb, but may end elsewhere.", "site_and_mechanism": "over two atoms that aren't bonded", "bonds_to_form": ["Ga49–Br65"], "bonds_to_break": ["Br65–H66"], "pairs_that_the_search_drew_together": ["Sb56–H66"]}, "outcome": "One saddle was found on the path. On its path the gas has already split at other atoms by the path's start, at -1.23 eV in r²SCAN+rVV10, and the way on to the named cation is uphill.", "values": [{"quantity": "barrier, for a later part of the step", "definition": "The energy of the saddle less that of the path's start.", "eV": {"r²SCAN+rVV10": 0.52, "HSE06-D3(BJ)": 0.55, "rev-vdW-DF2": 0.43, "RPBE": 0.48}, "agreement": "The slab's 3 methods with dispersion span 0.12 eV, or 23% of r²SCAN+rVV10's value.", "zero_point_term_to_add_eV": {"r²SCAN+rVV10": -0.01}}, {"quantity": "saddle's energy from the gas, for a later part of the step", "definition": "The energy of the saddle less that of the reactants apart. It's negative where the saddle lies below the gas's level.", "eV": {"r²SCAN+rVV10": -0.71, "HSE06-D3(BJ)": -0.85, "rev-vdW-DF2": -0.67, "RPBE": -0.19}, "agreement": "The slab's 3 methods with dispersion agree on the sign, and span 0.18 eV, or 25% of r²SCAN+rVV10's value. RPBE, without dispersion, has the same sign as r²SCAN+rVV10.", "zero_point_term_to_add_eV": {"r²SCAN+rVV10": 0.02}}, {"quantity": "reverse barrier, for a part of the step", "definition": "The energy of the saddle less that of the path's end.", "eV": {"r²SCAN+rVV10": 0.12, "HSE06-D3(BJ)": 0.08, "rev-vdW-DF2": 0.1, "RPBE": 0.12}, "agreement": "The slab's 3 methods with dispersion span 0.04 eV, or 33% of r²SCAN+rVV10's value.", "zero_point_term_to_add_eV": {"r²SCAN+rVV10": -0.01}}, {"quantity": "adsorption energy", "definition": "The energy of the adsorbed complex less that of the reactants apart. It's negative where the gas binds, before it reacts. Only places near the reacting sites were searched.", "eV": {"r²SCAN+rVV10": -0.59, "HSE06-D3(BJ)": -0.72, "rev-vdW-DF2": -0.54, "RPBE": -0.07}, "agreement": "The slab's 3 methods with dispersion agree on the sign, and span 0.18 eV, or 31% of r²SCAN+rVV10's value. RPBE, without dispersion, has the same sign as r²SCAN+rVV10.", "zero_point_term_to_add_eV": {"r²SCAN+rVV10": 0.02}}, {"quantity": "reaction energy", "definition": "The energy of the path's end less that of the reactants apart. It's negative where the step releases energy. The product is the minimum in which this path ends, and may not be the lowest.", "eV": {"r²SCAN+rVV10": -0.83, "HSE06-D3(BJ)": -0.93, "rev-vdW-DF2": -0.77, "RPBE": -0.31}, "agreement": "The slab's 3 methods with dispersion agree on the sign, and span 0.16 eV, or 19% of r²SCAN+rVV10's value. RPBE, without dispersion, has the same sign as r²SCAN+rVV10.", "zero_point_term_to_add_eV": {"r²SCAN+rVV10": 0.03}}], "notes": ["The search met a form of the surface 0.13 eV below the one that it began from, and energies count from the lower. A state that doesn't share that form may be too high by about as much.", "No rate is given, since the barrier or the vibrations that were calculated don't support one."], "states": {"about": "All of these are r²SCAN+rVV10's, unless a key names another method. An atom's number is its place in the cell, and a bonded neighbour is any atom within about 1.3 times the sum of the covalent radii, which at a saddle can be a mere contact. Energies count from the surface before the step, with any arriving gas far away. An imaginary wavenumber is from DFT's curvature along a direction that the optimiser's model gave, so its size is roughly a lower limit. Stiff vibrations are the harmonic ones above 1300 cm⁻¹, of the atoms around the reacting bonds alone. A slab's gap and edges are those of the whole thin slab at its k-points, surface states and underside included, so they aren't the material's own. Those points omit Γ, so they can overstate even the slab's gap, and serve only to compare states. Where a molecule has no bound empty level, its LUMO is a state of its box. The dipole is the whole cell's, and is positive where its positive end is on top. Bader's charges are from VASP's smooth valence density, in basins that critic2 found, and in tests lay up to 0.23 e from those of our DFT code (about 6% of Si's, and 10% of H's). ", "in_order": [{"state": "the surface before the step", "is": "a minimum", "stiff_vibrations_per_cm": [1925, 1926], "bonded_neighbours_Å": {"Ga49": "Br61 2.30, Br63 2.51, Sb55 2.65, Sb59 2.66", "Sb56": "Ga52 2.61, Ga50 2.66, Ga39 2.69"}, "bader_charges_e": {"Ga49": 0.88, "Sb56": -0.26}, "gap_eV": {"r²SCAN+rVV10": 1.19, "HSE06-D3(BJ)": 1.52}, "band_edges_from_the_vacuum_eV": {"r²SCAN+rVV10": {"highest_filled": -5.42, "lowest_empty": -4.23}, "HSE06-D3(BJ)": {"highest_filled": -5.56, "lowest_empty": -4.04}}, "dipole_e_Å": -0.24}, {"state": "the arriving gas", "is": "a molecule of HBr", "lengths_Å": {"Br65–H66": 1.42}, "stiff_vibrations_per_cm": [2650], "bonded_neighbours_Å": {"Br65": "H66 1.42", "H66": "Br65 1.42"}, "bader_charges_e": {"Br65": -0.13, "H66": 0.13}, "homo_lumo_gap_eV": {"r²SCAN+rVV10": 6.77, "HSE06-D3(BJ)": 7.31}}, {"state": "the adsorbed complex", "is": "a minimum off the path, the lowest that was found with the gas whole, which may lie at another site", "energy_eV": -0.59, "lengths_Å": {"Br65–H66": 1.55, "Br65–Ga53": 2.66, "H66–Br61": 1.97}, "stiff_vibrations_per_cm": [1404, 1935, 1936], "bonded_neighbours_Å": {"Ga53": "Sb47 2.62, Sb57 2.64, Sb59 2.66, Br65 2.66", "Br61": "Ga49 2.41", "Br65": "H66 1.55, Ga53 2.66", "H66": "Br65 1.55"}, "bader_charges_e": {"Ga53": 0.45, "Br61": -0.48, "Br65": -0.31, "H66": 0.27, "sum over the atoms from the gas": -0.04}, "gap_eV": {"r²SCAN+rVV10": 1.31, "HSE06-D3(BJ)": 1.65}, "dipole_e_Å": -0.19, "other_bonds_since_the_reactants": "Ga53–Br65 formed, and Ga50–Br63 parted"}, {"state": "the path's start", "is": "a minimum", "energy_eV": -1.23, "lengths_Å": {"Ga49–Br65": 4.92, "Br65–H66": 3.15, "Sb56–H66": 1.7}, "stiff_vibrations_per_cm": [1929, 1940, 1989], "bonded_neighbours_Å": {"Ga49": "Br61 2.32, Br63 2.33, Sb55 2.66, Sb59 2.70", "Sb56": "H66 1.70, Ga50 2.65, Ga52 2.65, Ga39 2.71", "Br65": "Ga51 2.36", "H66": "Sb56 1.70"}, "bader_charges_e": {"Ga49": 0.94, "Sb56": -0.01, "Br65": -0.56, "H66": -0.19, "sum over the atoms from the gas": -0.75}, "gap_eV": {"r²SCAN+rVV10": 1.31, "HSE06-D3(BJ)": 1.66}, "dipole_e_Å": -0.56, "other_bonds_since_the_reactants": "Ga51–Br65 formed, and Ga50–Br63 parted"}, {"state": "the saddle", "is": "a saddle", "energy_eV": -0.71, "lengths_Å": {"Ga49–Br65": 3.09, "Br65–H66": 3.2, "Sb56–H66": 1.7}, "angles_deg": {"H66–Br65–Ga49": 86}, "stiff_vibrations_per_cm": [1868, 1925, 1989], "bonded_neighbours_Å": {"Ga49": "Br63 2.30, Br61 2.30, Sb55 2.62", "Sb56": "H66 1.70, Ga52 2.65, Ga50 2.65, Ga39 2.71", "Br65": "Ga51 2.44", "H66": "Sb56 1.70"}, "bader_charges_e": {"Ga49": 1.02, "Sb56": -0.01, "Br65": -0.56, "H66": -0.2, "sum over the atoms from the gas": -0.75}, "gap_eV": {"r²SCAN+rVV10": 1.29, "HSE06-D3(BJ)": 1.64}, "dipole_e_Å": -0.39, "other_bonds_since_the_reactants": "Ga51–Br65 formed, and Ga49–Sb59 and Ga50–Br63 parted"}, {"state": "the path's end", "is": "a minimum", "energy_eV": -0.83, "lengths_Å": {"Ga49–Br65": 2.54, "Br65–H66": 3.19, "Sb56–H66": 1.7}, "stiff_vibrations_per_cm": [1853, 1922, 1995], "bonded_neighbours_Å": {"Ga49": "Br63 2.30, Br61 2.31, Br65 2.54, Sb55 2.65", "Sb56": "H66 1.70, Ga52 2.64, Ga50 2.65, Ga39 2.71", "Br65": "Ga49 2.54, Ga51 2.58", "H66": "Sb56 1.70"}, "bader_charges_e": {"Ga49": 1.12, "Sb56": -0.01, "Br65": -0.53, "H66": -0.2, "sum over the atoms from the gas": -0.73}, "gap_eV": {"r²SCAN+rVV10": 1.29, "HSE06-D3(BJ)": 1.63}, "dipole_e_Å": -0.38, "other_bonds_since_the_reactants": "Ga51–Br65 formed, and Ga49–Sb59 and Ga50–Br63 parted"}]}, "structures": {"about": "Positions in Å of the reacting groups and the atoms that hold them, with the vacuum along +z. The minima and saddles are r²SCAN+rVV10's. The slab is periodic in its plane, so two bonded atoms may be printed a cell apart.", "the path's start": "Ga39 6.36 0.15 12.68; Ga49 4.33 3.99 16.28; Ga50 4.09 -2.74 14.46; Ga51 8.77 3.05 14.89; Ga52 8.84 -2.75 14.45; Sb55 6.56 4.59 14.95; Sb56 6.47 -1.60 14.75; Sb59 2.09 4.62 14.92; Br61 4.24 1.77 16.96; Br63 4.23 5.51 18.05; Br65 8.62 1.60 16.74; H66 6.46 -0.61 16.12", "the saddle": "Ga39 6.37 0.14 12.68; Ga49 5.30 3.41 16.61; Ga50 4.07 -2.72 14.46; Ga51 8.84 3.14 14.82; Ga52 8.83 -2.77 14.42; Sb55 6.67 4.67 14.77; Sb56 6.47 -1.63 14.73; Sb59 2.37 4.55 15.05; Br61 4.26 1.36 16.79; Br63 5.08 4.69 18.52; Br65 8.06 2.04 16.85; H66 6.50 -0.66 16.13", "the path's end": "Ga39 6.36 0.14 12.68; Ga49 5.95 3.11 16.90; Ga50 4.07 -2.73 14.44; Ga51 8.85 3.24 14.69; Ga52 8.84 -2.77 14.43; Sb55 6.62 4.67 14.86; Sb56 6.46 -1.64 14.72; Sb59 2.36 4.59 15.06; Br61 4.38 1.42 16.87; Br63 5.92 4.36 18.83; Br65 8.18 1.92 16.80; H66 6.48 -0.68 16.13"}, "notes_on_the_results": {"doubts": ["At the path's start Br65–H66 parted already. No saddle was located for that, and one may lie higher.", "One of the potential's lowest adsorbed complexes reacted as DFT relaxed it, by this step or another, so there may be a way with no barrier.", "By the path's start Br61 and Br63 have already moved by over 1 Å, with Ga50–Br63 parted. No saddle was located for that, and one may lie higher."]}, "run_times": ["search for the lowest product with the learned potential PET-MAD and D3(BJ), 3 runs (62 to 66 atoms): 87 to 185 s each on 16 vCPUs (AMD EPYC, Intel Xeon).", "r²SCAN+rVV10 relaxation in VASP, with the learned potential PET-MAD choosing the steps, 11 runs (60 to 66 atoms): 584 to 11,066 s each on 32 vCPUs (AMD EPYC, Intel Xeon).", "r²SCAN+rVV10 single point in VASP, after a rough start in RPBE, 13 runs (60 to 66 atoms): 1,400 to 5,244 s each on 32 vCPUs (AMD EPYC).", "r²SCAN+rVV10 relaxation of a molecule in VASP, with the learned potential PET-MAD choosing the steps (2 atoms): 61 s on 8 vCPUs (AMD EPYC).", "r²SCAN+rVV10 single point of a molecule in VASP, after a rough start in RPBE (2 atoms): 95 s on 8 vCPUs (AMD EPYC).", "relaxations with the learned potential PET-MAD and D3(BJ) (64 atoms): 78 s on 8 vCPUs (AMD EPYC).", "search for the step's paths with the learned potential PET-MAD and D3(BJ) (66 atoms): 1,730 s on 16 vCPUs (AMD EPYC).", "starts for a second search with the learned potential PET-MAD and D3(BJ) (66 atoms): 248 s on 8 vCPUs (AMD EPYC).", "searches for saddles and their ends with a learned potential, and not DFT (66 atoms): 95 s on one shared H100.", "single points on a second search's paths with the learned potential PET-MAD and D3(BJ) (66 atoms): 69 s on 4 vCPUs (AMD EPYC).", "r²SCAN+rVV10 search for saddles and their ends in VASP, with the learned potential PET-MAD choosing the steps, 3 runs (66 atoms): 8,093 to 14,265 s each on 32 vCPUs (AMD EPYC).", "rev-vdW-DF2 single point of a molecule in VASP, after a rough start in RPBE (2 atoms): 32 s on 8 vCPUs (AMD EPYC).", "RPBE single point of a molecule in VASP, after a rough start in RPBE (2 atoms): 15 s on 8 vCPUs (AMD EPYC).", "HSE06-D3(BJ) single point of a molecule in VASP, after a rough start in RPBE (2 atoms): 23 s on 8 vCPUs (AMD EPYC).", "rev-vdW-DF2 single point in VASP, after a rough start in RPBE, 5 runs (64 to 66 atoms): 730 to 1,111 s each on 32 vCPUs (AMD EPYC, Intel Xeon).", "RPBE single point in VASP, after a rough start in RPBE, 5 runs (64 to 66 atoms): 644 to 1,062 s each on 32 vCPUs (AMD EPYC, Intel Xeon).", "HSE06-D3(BJ) single point in VASP, after a rough start in RPBE, 5 runs (64 to 66 atoms): 11,545 to 12,726 s each on 32 vCPUs (AMD EPYC).", "r²SCAN+rVV10 force constants by finite differences in VASP, 5 runs (64 to 66 atoms): 10,853 to 25,820 s each on 32 vCPUs (AMD EPYC).", "r²SCAN+rVV10 force constants by finite differences in VASP (2 atoms): 238 s on 8 vCPUs (AMD EPYC)."]}